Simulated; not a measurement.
{"formula": "BaSrCa2Te4", "space_group": "P2/m", "property": "band gap", "method": {"name": "HSE06, without phonons or spin–orbit coupling, but for the values that name the coupling", "program": "dft", "known_error": "In our tests on 150 semiconductors to which it gave 1 to 4 eV, HSE06 missed the measured gap by 0.3 eV on average, and was up to about 1 eV too narrow in ionic ones."}, "notes": ["The change that spin–orbit coupling makes to the gap is from HSE06 made self-consistent with it.", "In our tests on 16 gaps under 4 eV, HSE06 with the coupling was 0.2 eV narrower than measured on average, and it can be 1 eV narrower in an ionic crystal.", "Coordinates of k are in the reciprocal axes of the conventional cell."], "structure": {"cell": {"a": 8.077, "b": 4.66, "c": 8.091, "beta": 109.4}, "sites": [["Ba", "1a", 0, 0, 0], ["Sr", "1e", 0.5, 0.5, 0], ["Ca", "1f", 0, 0.5, 0.5], ["Ca", "1g", 0.5, 0, 0.5], ["Te", "2m", 0.2503, 0, 0.7331], ["Te", "2n", 0.2632, 0.5, 0.2716]], "relaxed_in": "r²SCAN+rVV10", "starting_structure": "a calculated one from the Alexandria database"}, "values": {"band_gap_eV": 2.23, "gap_type": "indirect, but nearly direct", "valence_top_at": "Γ", "conduction_bottom_at": "zone-boundary point k = (0.5, 0.5, −0.5)", "least_direct_gap_eV": 2.24, "least_direct_gap_at": "Γ", "band_gap_with_spin_orbit_eV": 1.94, "least_direct_gap_with_spin_orbit_eV": 1.96}, "ground_state": {"method": "r²SCAN+rVV10", "program": "dft", "energy_above_hull_meV_per_atom": 22, "band_gap_eV": 1.85, "band_gap_with_spin_orbit_eV": 1.59, "magnetic_order": "none"}, "run_times": {"this_property": ["HSE06 single point with band energies (8 atoms, 45 k-points, bands at 2 k-points): 21 s on 16 vCPUs (AMD EPYC).", "HSE06 single point (8 atoms, 12 k-points): 9 s on 16 vCPUs (AMD EPYC).", "HSE06+SOC single point (8 atoms, 12 k-points): 26 s on 16 vCPUs (AMD EPYC).", "Together these used 15 vCPU-minutes."]}}